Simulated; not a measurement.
{"formula": "RuIrZnSn", "space_group": "F-43m", "property": "Mössbauer parameters", "of": {"nucleus": "119Sn"}, "method": {"name": "r²SCAN", "program": "dft", "known_error": "In our tests its isomer shifts missed 27 measured ones by 0.12 mm/s on average, and its splittings were typically a quarter off, and too large for tin(II)."}, "notes": ["The parameters are for atoms at rest. Velocities are for the γ ray of 23.87 keV.", "The isomer shift is against CaSnO₃ or SnO₂, from the density at the nucleus by a straight line that is fitted to the measured shifts of 27 sites. How well it ranks similar crystals hasn't been tested.", "The values leave out spin–orbit coupling."], "values": {"sites": {"Sn": {"isomer_shift_mm_per_s": 1.08, "quadrupole_splitting_mm_per_s": 0}}}, "structure": {"cell": {"a": 6.215}, "sites": [["Ru", "4a", 0, 0, 0], ["Ir", "4b", 0.5, 0.5, 0.5], ["Zn", "4c", 0.25, 0.25, 0.25], ["Sn", "4d", 0.75, 0.75, 0.75]], "relaxed_in": "r²SCAN", "starting_structure": "a calculated one from the Alexandria database"}, "ground_state": {"method": "r²SCAN", "program": "dft", "energy_above_hull_meV_per_atom": 38, "magnetic_order": "none"}, "notes_on_the_results": {"notes": ["By Löwdin's projections, Sn's valence shell holds 1.30 s and 2.94 p electrons. These counts move charge from anions to cations, so they compare only between sites with like neighbours, and to about 0.03 electron. In a few test crystals an s electron was worth about +3.6 mm/s of shift, and a p electron −0.4."]}, "run_times": {"this_property": ["r²SCAN single point with electric field gradients, 2 runs (4 atoms): 13 s (19×19×19 k-mesh) and 24 s (26×26×26 k-mesh) on 4 vCPUs (AMD EPYC).", "r²SCAN single point (4 atoms, 15×15×15 k-mesh): 8 s on 4 vCPUs (AMD EPYC).", "Together these used 3.0 vCPU-minutes."]}}